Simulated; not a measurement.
{"material": "amorphous SiO₂/largely crystalline HfO₂ with an oxide layer of 50% Ba and 50% Mg", "family": "dipole layers between amorphous silica and largely crystalline hafnia", "design": {"dopant": "Ba", "codopant": "Mg", "share": 50}, "added_cations_1e14_per_cm2": {"Ba": 3.63, "Mg": 3.63}, "method": "Learned potentials made this structure. NEP89 quenched the two films, and PET-MAD relaxed them, and then, with every mass set to 25 u, melted the middle of the stack at 5000 K, held it at 3200 K for 4.5 ps, cooled it to 1400 K in 9 ps and then to 100 K, and relaxed it. r²SCAN at 500 eV (PAW, Γ point, dipole correction) then relaxed it for up to 12 steps, towards 0.12 eV/Å. Atoms tagged 0 stayed where the potentials put them, and those tagged 2 moved as one body. The undoped stacks' and crystalline oxides' values were calculated beforehand in the DFT code, with the same PAW files. A threshold shift is the vacuum step of a blank, which is the same stack with a layer of HfO₂, less this stack's.", "check_against_measurements": "This method missed its check: for six elements, differences between mean shifts were 0.32 V off, where 0.25 was allowed and predicting no change gives 0.44. That supports a large change's direction, and not its size. The other quantities are unchecked. No measured shift was compared for Ba.", "limits": "There is no silicon channel, gate metal or fixed charge, and the layer was put at the interface by hand. The potentials have no explicit long-range electrostatics. PET-MAD's energies favour large dipoles more than r²SCAN's do, so it probably exaggerates differences between layers. The slab's free faces can set its gap. The melt's height is fixed by an assumed volume for each oxide, which the added thickness mostly repeats.", "note": "This is one small glass. Its step scatters from glass to glass by 0.6 to 1.2 V, depending on the layer, so only the mean of many is a prediction. A state's shares are as the DFT code divides it among the atoms, and another division would give other shares.", "zero_of_the_shifts": "The blank only adds HfO₂ to HfO₂, which should shift nothing, yet its vacuum step lies 0.26 ± 0.05 V from that of the stack with no layer, for an unknown cause. So the zero of these shifts is unsure by about that much, and those from the blank were mostly more negative than the measured ones.", "threshold_shift_of_all_cells_V": {"mean": -0.983, "standard_error": 0.074, "cells": 128, "mean_from_the_stack_with_no_layer": -0.718}, "r2SCAN": {"vacuum_step_hafnia_less_silica_eV": -0.559, "slab_gap_eV": 4.318, "highest_filled_state_shares": {"O": 0.95, "Si": 0.0, "Hf": 0.04, "Ba": 0.0, "Mg": 0.0}, "lowest_empty_state_shares": {"O": 0.59, "Si": 0.06, "Hf": 0.06, "Ba": 0.18, "Mg": 0.11}, "threshold_shift_V": -0.823, "largest_force_left_eV_per_angstrom": 0.089, "dopants": {"Ba": {"effective_coordination_number": 5.88, "oxygen_bond_angstrom": 2.718, "share_of_its_oxygens_on_Si": 0.45, "share_of_its_oxygens_on_Hf": 0.59}, "Mg": {"effective_coordination_number": 4.13, "oxygen_bond_angstrom": 2.002, "share_of_its_oxygens_on_Si": 0.2, "share_of_its_oxygens_on_Hf": 0.8}}, "Si_O_Si_bridges": 45, "oxygens_on_one_Si": 7, "O_O_bonds": 0}, "structure_from_the_learned_potentials": {"cell_angstrom": [10.5, 10.5, 29.0], "elements": "O O O O O O O O Si O Si O O O Si O Si O O Si O Si O O Si Si Si O O O Si O O O Si O Si O O O Si O O O O O O O O Si Si Si Si O Si O O O O Si O O Si O Si O Si O O O Si Si Hf O O Hf Hf O O O O Hf O O O O O Hf O Hf O O O O Hf O O Hf O Hf O Hf O O O O O O Hf O O O O Hf Hf Hf O Hf O O Hf O O O Hf O Hf O O O Hf Hf O O Hf O Hf O O O Hf O Hf O O O Ba O O Ba Ba O O Mg Mg Mg O O Ba Mg", "tags": "0010101011011011001010000001111001010101011010001010001011110011101010112121222212122121111211212112121222112222121121221121221221221121111212111111111111111111", "positions_angstrom": [[5.346, 7.885, 5.594], [6.791, 5.822, 5.995], [6.456, 1.283, 10.364], [0.037, 2.566, 6.81], [6.66, 5.695, 12.642], [3.437, 4.273, 8.229], [0.286, 6.59, 11.922], [1.665, 0.792, 5.842], [3.546, 10.458, 12.422], [8.949, 1.754, 10.395], [1.586, 2.216, 6.604], [7.33, 4.888, 10.103], [9.194, 7.557, 10.164], [2.336, 8.826, 7.34], [7.803, 0.782, 9.668], [1.948, 3.048, 10.317], [7.77, 0.373, 6.443], [4.191, 5.452, 5.97], [8.212, 3.612, 12.262], [1.474, 7.513, 7.817], [5.638, 3.543, 11.602], [8.383, 5.905, 6.264], [7.542, 0.557, 8.038], [5.347, 9.317, 7.79], [9.937, 8.491, 6.054], [5.214, 8.133, 8.905], [2.143, 9.734, 5.979], [2.415, 9.214, 11.844], [3.811, 10.082, 14.056], [3.841, 8.152, 9.72], [9.176, 2.299, 11.953], [5.153, 6.782, 7.99], [8.458, 3.424, 8.129], [2.534, 3.68, 12.843], [2.932, 2.97, 9.044], [4.456, 1.336, 12.125], [5.375, 6.476, 6.393], [7.644, 8.074, 12.208], [8.534, 5.994, 7.889], [4.71, 9.399, 11.748], [9.028, 3.075, 6.631], [6.811, 6.434, 17.877], [9.927, 5.071, 9.807], [8.937, 9.77, 6.144], [3.646, 6.742, 11.97], [9.098, 7.178, 5.517], [3.725, 9.862, 5.538], [1.899, 6.135, 7.037], [8.242, 9.86, 10.339], [8.52, 4.809, 9.0], [7.848, 8.311, 10.603], [2.922, 4.879, 6.798], [5.168, 9.394, 6.162], [10.449, 7.977, 7.508], [4.412, 8.683, 14.74], [0.84, 8.941, 5.275], [6.52, 7.957, 9.816], [0.166, 2.911, 12.138], [9.026, 1.18, 13.084], [1.768, 2.653, 11.9], [6.382, 10.398, 5.729], [2.355, 1.893, 7.99], [3.653, 8.19, 11.35], [4.302, 2.352, 9.638], [6.97, 4.453, 11.627], [8.192, 1.866, 5.935], [5.197, 2.098, 10.937], [2.261, 3.598, 6.006], [1.239, 7.095, 9.411], [8.988, 4.465, 5.78], [10.491, 6.528, 10.354], [6.821, 7.19, 13.329], [3.968, 2.395, 23.3], [5.391, 8.924, 16.057], [2.679, 4.148, 23.67], [5.366, 7.876, 18.34], [1.303, 4.147, 22.2], [0.18, 9.397, 21.903], [7.96, 5.89, 21.709], [7.955, 9.392, 21.709], [3.119, 7.837, 15.161], [3.965, 9.395, 23.3], [1.286, 9.395, 18.064], [5.434, 5.896, 21.902], [5.119, 7.645, 23.721], [7.358, 0.179, 15.78], [2.707, 9.395, 21.717], [0.461, 0.928, 18.25], [1.468, 7.689, 20.037], [5.741, 0.464, 17.108], [0.168, 0.72, 16.257], [7.925, 7.644, 23.661], [6.88, 0.551, 20.144], [1.454, 4.237, 20.046], [1.302, 7.648, 22.202], [9.239, 7.675, 19.829], [2.674, 0.645, 23.672], [0.189, 7.434, 18.382], [1.696, 5.937, 18.172], [3.97, 5.895, 23.298], [9.673, 2.702, 18.432], [6.554, 4.147, 22.195], [6.91, 9.268, 17.977], [10.365, 7.648, 23.725], [5.121, 4.146, 23.722], [2.677, 7.648, 23.673], [6.806, 1.966, 17.94], [1.782, 2.446, 17.987], [9.213, 9.395, 23.293], [2.71, 5.899, 21.716], [0.183, 2.398, 21.904], [5.429, 9.397, 21.905], [1.796, 0.66, 19.972], [9.215, 2.396, 23.293], [2.723, 9.334, 19.576], [7.852, 8.742, 16.026], [5.116, 0.646, 23.724], [0.572, 4.145, 18.088], [7.923, 0.648, 23.658], [10.364, 0.646, 23.722], [2.538, 6.214, 16.216], [4.33, 9.83, 18.413], [7.926, 4.149, 23.67], [6.671, 7.699, 20.066], [6.546, 0.647, 22.192], [7.957, 2.404, 21.71], [8.117, 9.372, 19.602], [0.186, 5.898, 21.909], [10.368, 4.145, 23.724], [9.361, 0.436, 19.416], [1.3, 0.647, 22.2], [9.215, 5.894, 23.296], [1.008, 4.502, 16.144], [4.023, 7.643, 19.844], [6.549, 7.647, 22.192], [0.716, 7.268, 16.253], [3.067, 5.801, 19.648], [4.046, 4.156, 19.352], [4.056, 6.467, 17.58], [2.708, 2.393, 21.718], [7.928, 6.034, 19.499], [5.431, 2.397, 21.904], [7.967, 2.191, 19.512], [4.572, 1.755, 16.357], [5.405, 7.812, 13.756], [7.705, 7.096, 14.687], [2.472, 2.353, 15.208], [9.29, 8.687, 17.443], [7.244, 4.126, 19.878], [5.481, 4.142, 17.195], [10.42, 9.454, 12.264], [3.589, 4.989, 15.071], [2.058, 1.079, 12.402], [3.633, 5.233, 13.112], [0.372, 9.199, 16.138], [9.069, 0.701, 14.965], [9.593, 5.604, 18.381], [9.415, 9.246, 14.789], [10.061, 5.621, 14.147], [2.76, 2.652, 19.75]]}, "structure_after_r2SCAN": {"cell_angstrom": [10.5, 10.5, 29.0], "elements": "O O O O O O O O Si O Si O O O Si O Si O O Si O Si O O Si Si Si O O O Si O O O Si O Si O O O Si O O O O O O O O Si Si Si Si O Si O O O O Si O O Si O Si O Si O O O Si Si Hf O O Hf Hf O O O O Hf O O O O O Hf O Hf O O O O Hf O O Hf O Hf O Hf O O O O O O Hf O O O O Hf Hf Hf O Hf O O Hf O O O Hf O Hf O O O Hf Hf O O Hf O Hf O O O Hf O Hf O O O Ba O O Ba Ba O O Mg Mg Mg O O Ba Mg", "tags": "0010101011011011001010000001111001010101011010001010001011110011101010112121222212122121111211212112121222112222121121221121221221221121111212111111111111111111", "positions_angstrom": [[5.346, 7.885, 5.594], [6.791, 5.822, 5.995], [6.581, 1.565, 10.322], [0.037, 2.566, 6.81], [6.779, 5.727, 12.593], [3.437, 4.273, 8.229], [0.299, 6.684, 11.848], [1.665, 0.792, 5.842], [3.686, 10.516, 12.355], [9.098, 1.766, 10.284], [1.586, 2.216, 6.604], [7.306, 4.893, 10.058], [9.23, 7.632, 10.026], [2.336, 8.826, 7.34], [7.852, 0.868, 9.637], [1.863, 3.108, 10.222], [7.77, 0.373, 6.443], [4.191, 5.452, 5.97], [8.228, 3.556, 12.154], [1.474, 7.513, 7.817], [5.587, 3.698, 11.618], [8.383, 5.905, 6.264], [7.542, 0.557, 8.038], [5.347, 9.317, 7.79], [9.937, 8.491, 6.054], [5.214, 8.133, 8.905], [2.143, 9.734, 5.979], [2.553, 9.2, 11.947], [4.028, 10.181, 13.972], [3.819, 8.186, 9.679], [9.272, 2.308, 11.851], [5.153, 6.782, 7.99], [8.458, 3.424, 8.129], [2.67, 3.735, 12.667], [2.932, 2.97, 9.044], [4.642, 1.396, 12.182], [5.375, 6.476, 6.393], [7.798, 8.101, 12.114], [8.534, 5.994, 7.889], [4.801, 9.503, 11.57], [9.028, 3.075, 6.631], [7.326, 6.57, 17.467], [9.912, 5.092, 9.814], [8.937, 9.77, 6.144], [3.854, 6.766, 11.885], [9.098, 7.178, 5.517], [3.725, 9.862, 5.538], [1.899, 6.135, 7.037], [8.191, 9.928, 10.3], [8.52, 4.809, 9.0], [7.884, 8.361, 10.517], [2.922, 4.879, 6.798], [5.168, 9.394, 6.162], [10.449, 7.977, 7.508], [4.665, 8.788, 14.617], [0.84, 8.941, 5.275], [6.528, 7.95, 9.802], [0.235, 2.964, 12.125], [9.143, 1.137, 12.913], [1.823, 2.711, 11.807], [6.382, 10.398, 5.729], [2.355, 1.893, 7.99], [3.755, 8.227, 11.321], [4.261, 2.353, 9.714], [7.02, 4.476, 11.594], [8.192, 1.866, 5.935], [5.251, 2.201, 10.96], [2.261, 3.598, 6.006], [1.261, 7.095, 9.392], [8.988, 4.465, 5.78], [10.482, 6.567, 10.299], [6.999, 7.229, 13.234], [4.472, 2.442, 22.918], [5.682, 8.985, 15.887], [3.183, 4.195, 23.288], [5.808, 7.942, 17.983], [1.807, 4.194, 21.819], [0.684, 9.445, 21.522], [8.464, 5.938, 21.328], [8.459, 9.439, 21.327], [3.355, 7.952, 14.999], [4.469, 9.442, 22.919], [1.783, 9.423, 17.683], [5.938, 5.943, 21.521], [5.623, 7.692, 23.34], [7.729, 0.146, 15.5], [3.211, 9.443, 21.336], [0.926, 0.946, 17.903], [1.953, 7.722, 19.672], [6.198, 0.554, 16.875], [0.611, 0.735, 15.914], [8.429, 7.691, 23.28], [7.348, 0.611, 19.738], [1.954, 4.269, 19.676], [1.806, 7.695, 21.82], [9.714, 7.696, 19.501], [3.178, 0.693, 23.29], [0.646, 7.466, 18.057], [2.156, 5.972, 17.829], [4.474, 5.942, 22.916], [10.146, 2.734, 18.058], [7.058, 4.194, 21.814], [7.351, 9.336, 17.669], [10.869, 7.695, 23.344], [5.625, 4.193, 23.341], [3.181, 7.695, 23.292], [7.344, 2.08, 17.538], [2.243, 2.466, 17.633], [9.717, 9.442, 22.911], [3.214, 5.946, 21.335], [0.687, 2.445, 21.522], [5.933, 9.445, 21.524], [2.255, 0.698, 19.609], [9.719, 2.444, 22.912], [3.192, 9.383, 19.223], [8.265, 8.742, 15.818], [5.62, 0.694, 23.343], [1.04, 4.168, 17.774], [8.427, 0.695, 23.276], [10.868, 0.694, 23.34], [2.958, 6.206, 15.897], [4.813, 9.943, 18.171], [8.43, 4.196, 23.289], [7.148, 7.744, 19.695], [7.05, 0.694, 21.811], [8.461, 2.452, 21.328], [8.617, 9.415, 19.237], [0.69, 5.946, 21.527], [10.872, 4.192, 23.342], [9.84, 0.496, 19.086], [1.804, 0.694, 21.818], [9.719, 5.942, 22.914], [1.474, 4.52, 15.829], [4.495, 7.692, 19.487], [7.053, 7.694, 21.81], [1.041, 7.236, 15.948], [3.562, 5.843, 19.272], [4.531, 4.199, 18.942], [4.515, 6.495, 17.232], [3.212, 2.44, 21.337], [8.393, 6.089, 19.126], [5.935, 2.445, 21.523], [8.453, 2.251, 19.144], [5.026, 1.832, 16.113], [5.613, 7.932, 13.59], [7.926, 7.102, 14.545], [2.903, 2.337, 14.974], [9.746, 8.79, 17.197], [7.718, 4.188, 19.502], [5.987, 4.239, 16.775], [10.537, 9.466, 12.041], [4.074, 5.021, 14.776], [2.21, 1.127, 12.21], [4.008, 5.118, 12.813], [0.866, 9.201, 15.785], [9.446, 0.686, 14.764], [10.052, 5.624, 18.032], [9.801, 9.211, 14.537], [10.344, 5.703, 14.105], [3.27, 2.684, 19.365]]}, "run_times": ["melt and quench of 2 cells with the learned potential PET-MAD, 64 runs (160 atoms): 2,010 to 4,848 s each on 4 vCPUs (AMD EPYC, Intel Xeon).", "r²SCAN relaxation, 128 runs (160 atoms): 110 to 1,041 s each on 16 vCPUs (AMD EPYC, Intel Xeon).", "HSE06 single point, 4 runs (160 atoms): 398 to 559 s each on 16 vCPUs (AMD EPYC)."]}